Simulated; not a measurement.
{"formula": "Cd2SeS", "space_group": "P3m1", "property": "infrared spectrum", "method": {"name": "r²SCAN+rVV10, from the harmonic vibrations at Γ and the Born charges, with the response to a field in r²SCAN", "program": "dft", "known_error": "In our tests of r²SCAN on 200 measured infrared and Raman lines of 41 crystals, half of the frequencies were within 1.6% and nine in ten within 7%, soft ones worst, but no intensity was compared with a measurement."}, "notes": ["By symmetry, the optical modes are 3A1 + 3E, seen in both Raman and infrared spectra.", "The lines are at their harmonic, transverse frequencies. Stability away from Γ wasn't calculated. Intensities are areas, averaged over directions and for a mole of the formula as it's written. A relative one has the largest as 100. Brackets give the direction of the field that is absorbed. Only the main shares of the kinetic energy are given. A line with no motion named may still stretch bonds.", "The remaining notes are on the crystal's structure and ground state.", "The gap in r²SCAN+rVV10 is typically 20 to 30% too narrow, by our tests."], "structure": {"cell": {"a": 4.228, "c": 6.894}, "sites": [["Cd", "1a", 0, 0, 0], ["Cd", "1b", "1/3", "2/3", 0.4784], ["Se", "1a", 0, 0, 0.6159], ["S", "1b", "1/3", "2/3", 0.1107]], "relaxed_in": "r²SCAN+rVV10", "starting_structure": "a calculated one from the Materials Project"}, "values": {"infrared_active_lines": 6, "strongest_line_cm-1": 233, "its_intensity_km_per_mol": 344, "total_intensity_km_per_mol": 883, "highest_polar_longitudinal_frequency_cm-1": 293, "lines": [{"frequency_cm-1": 35, "symmetry": "E (⊥ c)", "relative_intensity": 0, "raman_active": true, "kinetic_energy": "Cd 75%, Se 15%"}, {"frequency_cm-1": 129, "symmetry": "A1 (∥ c)", "relative_intensity": 0, "raman_active": true, "kinetic_energy": "Cd 95%"}, {"frequency_cm-1": 175, "symmetry": "A1 (∥ c)", "relative_intensity": 50, "raman_active": true, "kinetic_energy": "Se 68%, Cd 30%", "motion": "stretches Cd–Se"}, {"frequency_cm-1": 178, "symmetry": "E (⊥ c)", "relative_intensity": 65, "raman_active": true, "kinetic_energy": "Se 61%, Cd 39%", "motion": "stretches Cd–Se"}, {"frequency_cm-1": 233, "symmetry": "E (⊥ c)", "relative_intensity": 100, "raman_active": true, "kinetic_energy": "S 80%, Cd 19%", "motion": "stretches Cd–S"}, {"frequency_cm-1": 266, "symmetry": "A1 (∥ c)", "relative_intensity": 41, "raman_active": true, "kinetic_energy": "S 85%", "motion": "stretches Cd–S"}]}, "ground_state": {"method": "r²SCAN+rVV10", "program": "dft", "energy_above_hull_meV_per_atom": 7, "magnetic_order": "none"}, "notes_on_the_results": {"notes": ["The Born charges, as means over directions and each element's atoms, are 2.19 for Cd, −2.10 for Se and −2.27 for S."]}, "run_times": {"this_property": ["r²SCAN+rVV10 finite-difference Γ-point phonons with their ground state (4 atoms, 243 k-points): 59 s on 16 vCPUs (Intel Xeon).", "r²SCAN DFPT permittivity and Born charges with their ground state (4 atoms, 243 k-points, 864-point k-mesh for the field's response in a reduced basis): 3.0 min on 4 vCPUs (AMD EPYC).", "Together these used 28 vCPU-minutes."]}}